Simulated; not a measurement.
{"formula": "Ca2Zn12Al5", "space_group": "R-3m", "property": "optical response and colour of a metal", "method": {"name": "r²SCAN", "program": "dft", "known_error": "In our tests on 21 metals, its reflectance near 633 nm missed the measured one by 4 percentage points in the median, but by 19 to 28 in copper, TiN and AuAl₂, and in an earlier test by 38 in VN."}, "notes": ["The spectrum is that of independent particles, without local fields or spin–orbit coupling. The free electrons' damping isn't calculated, but taken as 0.1 eV. The transitions between bands are smeared by 0.1 eV, and their lifetimes, which would smooth peaks and dips, are left out.", "A reflectance is a flat surface's at normal incidence, and the colour is that of its mirror reflection in daylight. They and ε are means over polarisations. The film is free-standing and has that mean ε, and the sunlight is AM1.5G. The sphere is far smaller than the wavelength, and a value for a range is a mean over photon energy.", "The lowest plasmon is taken as the first energy at which ε₁ rises through zero with an ε₂ under 2, or under 5 if that zero is sharp. The strongest peak of energy loss can lie far higher. Over 8 eV ε₁ often grazes zero, so the plasmon can be many eV wide, and another zero could have counted. Its energy hasn't been tested against measurement."], "structure": {"cell": {"a": 9.04, "c": 13.188}, "sites": [["Ca", "6c", 0, 0, 0.3369], ["Zn", "18f", 0.2993, 0, 0], ["Zn", "18h", 0.1628, 0.8372, 0.4878], ["Al", "6c", 0, 0, 0.0989], ["Al", "9d", 0.5, 0, 0.5]], "relaxed_in": "r²SCAN", "starting_structure": "a calculated one from the Alexandria database"}, "values": {"unscreened_plasma_energy_of_free_electrons_eV": 4.37, "polarisation_of_plasmon_and_onset": "none, as they are those of the mean ε", "lowest_plasmon_eV": 12.89, "interband_onset_eV": null, "reflectance_percent": {"450 nm": 76, "550 nm": 75, "633 nm": 74, "650 nm": 74}, "permittivity_at_633_nm": {"ε1": -21, "ε2": 42}, "interband_ε2": {"0.5 eV": 101, "0.75 eV": 60, "1 eV": 63, "1.25 eV": 60, "1.5 eV": 64, "2 eV": 40, "3 eV": 15, "5 eV": 3.4}, "plasmonic_quality_−ε1/ε2_at_633_nm": 0.5, "colour_CIELAB": {"L*": 89, "a*": 0, "b*": -1, "C*": 1}, "sunlight_absorbed_by_an_opaque_piece_percent": 27, "daylight_through_a_10_nm_film_percent": 9, "width_of_hyperbolic_range_eV": 0.0, "absorption_of_a_small_sphere_in_water_um2_per_um3": {"400 to 700 nm": 6.9, "700 to 1350 nm": 2.3}, "mean_interband_ε2_from_800_to_2500_nm": 66}, "ground_state": {"method": "r²SCAN", "program": "dft", "energy_above_hull_meV_per_atom": 32, "magnetic_order": "none"}, "notes_on_the_results": {"notes": ["The mean ε₁ first rises through zero at 0.82 eV, but with an ε₂ of 61 that is too damped to count as a plasmon. The lowest zero that is sharp, or has little loss, is the plasmon at 12.89 eV.", "The mean ε₂ of the transitions between bands is already over 1 at 0.3 eV, the lowest energy that is looked at, so no onset is given. A clear window, in which it stays under 1 just above the plasmon, is looked for only where the plasmon lies under 5 eV.", "The absorption of a small sphere of it in water has no strong, clear peak between 0.5 and 5 eV, but rises to 81 μm² per μm³ by 5 eV. The sphere's plasmon needs ε₁ near −3.5 and a small ε₂.", "From 1.37 eV to 1.51 eV, ε₁ is negative for one polarisation and positive for another, and that is the widest of several such stretches. But to count as hyperbolic it has to be larger in size than ε₂ in both, and no such range is 0.05 eV wide. Within that stretch it comes nearest at 1.45 eV, where ε is −5.4 + 66i across c and 5.4 + 64i along c."]}, "run_times": {"this_property": ["r²SCAN single point with independent-particle optics (19 atoms, 200 k-points, 195 bands, k·p interpolation between the k-points): 2.7 min on 4 vCPUs (AMD EPYC)."]}}